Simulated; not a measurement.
{"formula": "LaGaO3", "space_group": "Imma", "property": "dielectric response", "method": {"name": "r²SCAN perturbation theory, at 0 K", "program": "dft", "known_error": "In our tests against measurements, in r²SCAN, electronic permittivities of main-group and closed-shell compounds were typically 4% too high (65 crystals), and static ones from 20 to 40 were 16% off (20, mostly measured at room temperature)."}, "notes": ["The indices and the reflectance, at normal incidence, hold well below the gap and above the vibrations, and the polarisability is by Clausius and Mossotti's relation. A single permittivity is a mean over directions, and the single index and the reflectance follow from the mean electronic permittivity. The principal indices are listed lowest first, and the birefringence is their spread.", "Tensors have x along a and y in the plane of a and b, and a Born tensor is that of the atom at its site's listed position, with a row for each direction of the field. An element's sites are numbered in the structure's order.", "The listed frequencies are harmonic, at Γ and transverse, with each degenerate set given once. Stability away from Γ wasn't calculated.", "The remaining notes are on the crystal's structure and ground state.", "A measured crystal that otherwise matches it is reported with a distortion to a lower symmetry, which the calculated one lacks.", "The gap in r²SCAN is typically 20 to 30% too narrow, by our tests."], "caution": "Some of these results are doubtful; see the notes after them.", "values": {"static_permittivity": 27.9, "electronic_permittivity": 4.65, "ionic_permittivity": 23.2, "refractive_index": 2.16, "principal_refractive_indices": [2.135, 2.146, 2.187], "birefringence": 0.052, "reflectance_below_the_gap": 0.134, "electronic_polarisability_Å3_per_formula_unit": 7.72, "static_permittivity_tensor": [[34.6, 0, 0], [0, 25.0, 0], [0, 0, 24.0]], "electronic_permittivity_tensor": [[4.6, 0, 0], [0, 4.56, 0], [0, 0, 4.78]], "born_charges_e": [{"site": "La", "mean": 4.3, "tensor": [[4.24, 0, 0], [0, 4.03, 0], [0, 0, 4.64]]}, {"site": "Ga", "mean": 3.33, "tensor": [[3.26, 0, 0], [0, 3.37, 0.17], [0, -0.07, 3.37]]}, {"site": "O1", "mean": -2.54, "tensor": [[-2.23, 0, 0], [0, -2.72, 0], [0, 0, -2.69]]}, {"site": "O2", "mean": -2.55, "tensor": [[-2.64, 0, -0.11], [0, -2.34, 0], [-0.12, 0, -2.66]]}], "infrared_active_frequencies_cm-1": [135, 159, 174, 236, 270, 274, 279, 299, 301, 385, 571, 577, 613], "permittivity_that_each_adds": [6.68, 2.97, 2.27, 0.19, 2.92, 2.98, 1.12, 2.72, 0.81, 0.23, 0.15, 0.11, 0.08], "other_optical_frequencies_cm-1": [60, 92, 138, 145, 154, 273, 286, 299, 400, 404, 409, 422, 448, 718], "highest_polar_longitudinal_frequency_cm-1": 669}, "measured": ["The measured static permittivity is 27, by microwave measurement, on a polycrystal, for the crystal whose published structure has space group Pnma (Zheng et al., Journal of Materials Science, 2005).", "A static permittivity can change greatly with temperature where a phonon is soft.", "Measured on LaGaO3 (orthorhombic perovskite, Pnma): static permittivity 26.", "Measured on LaGaO3 (Pnma): static permittivity 25 (single crystal)."], "structure": {"cell": {"a": 5.487, "b": 7.759, "c": 5.539}, "sites": [["La", "4e", 0, 0.25, 0.4943], ["Ga", "4a", 0, 0, 0], ["O", "4e", 0, 0.25, 0.9273], ["O", "8g", 0.25, 0.0394, 0.25]], "relaxed_in": "r²SCAN", "starting_structure": "a calculated one from the Materials Project"}, "ground_state": {"method": "r²SCAN", "program": "dft", "energy_above_hull_meV_per_atom": 0, "magnetic_order": "none"}, "notes_on_the_results": {"notes": ["The k-mesh may be coarse for the vibrations. It wasn't refined further, since a small error in their forces would change the static permittivity by under 4%.", "Of the 23.2 that the ions add to the mean permittivity, 6.68 comes from the vibration at 135 cm⁻¹ (kinetic energy 42% La, 38% O and 20% Ga), 2.98 from that at 274 cm⁻¹ (65% O and 35% Ga) and 2.97 from that at 159 cm⁻¹ (45% La, 32% Ga and 23% O). The polar vibrations' mean frequency, weighted by what each adds and taken over inverse squares, is 182 cm⁻¹.", "The lowest optical vibration's kinetic energy is 100% O, and the highest one's 100% O.", "The structure's symmetry forbids piezoelectricity."]}, "run_times": {"this_property": ["r²SCAN DFPT Γ-point phonons, permittivity and Born charges with their ground state (10 atoms, 72 k-points, further k-points of its own for the field's response): 16 s on 16 vCPUs (AMD EPYC)."]}}